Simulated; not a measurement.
{"formula": "Na2SiO3", "space_group": "Cmc2_1", "property": "relaxed structure and ground state", "method": {"name": "BEEF-vdW", "program": "VASP 6.6.1", "in_general": "The crystal is relaxed with density functional theory in VASP, a plane-wave PAW code, using BEEF-vdW, a nonlocal van der Waals functional that was trained on molecules, solids and surfaces, with spin. DFT starts from a learned potential's guess (PET-MAD or PET-OMat) where that lies near the starting structure, and from the starting structure too where the guess goes far. A few collinear magnetic orders are tried wherever a moment survives, and the relaxation keeps the starting symmetry unless such an order lowers it. All this is at 0 K, for perfectly ordered crystals, without zero-point energy, spin–orbit coupling or a Hubbard U. VASP gives the energies, forces and stresses, and our own optimiser moves the atoms and the cell, with the stress corrected for the finite cutoff."}, "structure": {"cell": {"a": 10.628, "b": 6.155, "c": 4.884}, "sites": [["Na", "8b", 0.1648, 0.1609, 0], ["Si", "4a", 0, 0.3427, 0.4645], ["O", "4a", 0, 0.416, 0.1288], ["O", "8b", 0.1293, 0.2127, 0.5192]], "relaxed_in": "BEEF-vdW", "starting_structure": "a measured one from the Crystallography Open Database", "before_relaxation": {"space_group": "Cmc2_1", "cell": {"a": 10.43, "b": 6.02, "c": 4.81}, "sites": [["Na", "8b", 0.166, 0.161, 0], ["Si", "4a", 0, 0.334, 0.437], ["O", "4a", 0, 0.423, 0.105], ["O", "8b", 0.13, 0.214, 0.5]]}}, "values": {"volume_Å3_per_atom": 13.31, "density_g_per_cm3": 2.54, "formation_energy_eV_per_atom": -2.386, "band_gap_eV": 4.05, "least_direct_gap_eV": 4.32, "magnetic_order": "none"}, "measured": ["Measured at an unlisted temperature: a = 10.430 Å, b = 6.020 Å and c = 4.810 Å (Grund and Pizy, Acta Crystallographica 5, 837, 1952; COD 2310858). The relaxed volume is 5.8% larger. In the measured cell, the relaxed fractional coordinates put every atom within 0.08 Å of its measured place."], "notes_on_the_results": {"notes": ["Relaxed Na₂SiO₃: space group Cmc2_1, 12 atoms in the primitive cell, 13.31 Å³ per atom, 2.54 g/cm³", "Neighbours: Na has 5 O at 2.32 to 2.58 Å [distorted NaO₅ trigonal bipyramid]. Si has 4 O (2 at 1.61, 1 at 1.69 and 1 at 1.70 Å) [SiO₄ tetrahedron, angles 103 to 117°]. O1 has 2 Si at 1.69 and 1.70 Å (134° apart) and 2 Na at 2.44 Å. O2 has 1 Si at 1.61 Å and 4 Na at 2.32 to 2.58 Å. The shortest Na–Si distance is 3.08 Å, Si–Si 3.12 Å and Na–Na 3.14 Å.", "Formation energy: −2.386 eV per atom, from bcc Na (space group Im-3m), Si (space group Fd-3m) and O₂ molecules.", "Magnetism: no moments survive from a start with parallel spins.", "Band gap (BEEF-vdW): 4.05 eV, indirect, from the zone-boundary point k = (0, 0, 0.5) to Γ. The least direct gap is 4.32 eV, at Γ. Here k is in the reciprocal axes of the conventional cell."]}, "run_times": {"this_calculation": ["VASP, BEEF-vdW single point, 2 runs (12 atoms): 47 s (120 k-points) and 51 s (36 k-points, spin-polarised, light settings) on 16 vCPUs.", "The learned potential PET-OMat, finite-difference Hessian to precondition DFT's relaxation (12 atoms): 17 s on 4 vCPUs (AMD EPYC).", "VASP, BEEF-vdW relaxation (12 atoms, 36 k-points, 3 steps): 2.0 min on 16 vCPUs (AMD EPYC).", "VASP, BEEF-vdW single point with band energies (12 atoms, 75 k-points, bands at 120 k-points): 84 s on 16 vCPUs (Intel Xeon).", "Together these used 82 vCPU-minutes."]}}